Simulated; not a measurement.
{"material": "LaPt₅ on AlGaAs₂(001)", "family": "metallic compounds on III–V and II–VI semiconductors", "design": {"semiconductor": "AlGaAs2", "face": "(001)", "contact": "LaPt5"}, "name": "LaPt₅ on AlGaAs₂(001)", "semiconductor": "AlGaAs2", "semiconductor_face": "(001)", "contact": "LaPt5", "contact_structure": "relaxed from COD 1523073", "contact_space_group": "P6/mmm", "spin": "none, so any magnetic order is left out", "terminating_element": null, "segregated_element": null, "method": "Periodic cells of alternating semiconductor and contact, each with two interfaces and its own orientation of the contact, which takes the strain. The learned potential PET-MAD chose each cell's endings and arrangement. Our DFT code then relaxed all but the semiconductor's middle in r²SCAN (PAW, 480 eV). A barrier joins r²SCAN's Fermi level to the bulk's HSE06 band edges through the electrostatic potential in that middle, with spin–orbit coupling in the valence edge. It and the interface energy are means of the cell's two interfaces. The interface energy is against the bulk semiconductor and the strained contact, whose strain energy is the learned potential's, at the chemical potentials given, which are in the middle of any range that is left free, and against the pure element for any added atoms. That with no reservoir has each cell at the potentials that favour it least, of those that the two crystals allow with the difference between the two mixed elements held as given. A relaxation has settled once its forces are under 0.12 eV/Å and the next step promises under 0.03 eV, or once they are under 0.35 eV/Å and two steps have gained under 0.03 eV.", "check_against_measurements": {"summary": "This method failed its comparison with measurements on such contacts. Against 47 published barriers of cleanly laid contacts on III–V crystals, nearly all pure metals and two on an antimony-covered face, it was 0.30 eV off (root mean square), and 0.19 eV too low on average. The difference between two contacts on one crystal was 0.22 eV off, which is worse than the 0.17 eV of predicting none, though the difference between two semiconductors under one metal did beat that. These compounds, the ordered alloys and interface energies are unchecked. So these values are this method's, and aren't known to be a real contact's.", "properties": {}}, "notes": ["arsenic's chemical potential is against its layers as r²SCAN relaxed them, which lie much further apart than in grey arsenic", "every interface is clean and at 0 K; the search lets the outer 3 to 4 Å of each crystal mix, which for a reactive metal can take up most or all of the contact, as that may be only 11 Å thick", "the search is short and can miss the lowest arrangement, and the barriers have no image lowering or band bending", "the k-mesh is shifted to leave out the zone's centre, so states at a band's very edge aren't sampled; a negative barrier means that the Fermi level lies in the band, and its size is rough", "VASP supplied the band edges' small steps from the k-mesh to the true extrema, and the spin–orbit shift", "the two mixed elements' chemical potentials differ as the energies of formation of AlAs and GaAs do, or as nearly as the contact allows", "AlGaAs₂ is an ordered crystal, which stands for the alloy with equal parts", "a parent compound's calculated gap is 0.2 to 0.4 eV too narrow, so this crystal's is probably narrower than the real alloy's"], "caution": "Some of these results are doubtful; see the notes after them.", "electron_barrier_eV": 1.06, "hole_barrier_eV": 0.68, "hse06_band_gap_eV": 1.74, "interface_energy_J_per_m2": 0.37, "interface_energy_with_no_reservoir_J_per_m2": 0.96, "values_are": "means over the cells", "cells_without_a_result": 0, "barrier_standard_error_eV": 0.08, "barrier_standard_error_is": "from the difference between a cell's two interfaces", "chemical_potentials_against_the_elements_eV": {"Al": -0.79, "Ga": -0.45, "As": -0.45, "La": -2.51, "Pt": -0.5}, "cells": [{"contact_face": "(0001)", "contact_strains_percent": [4.6, 0.7], "area_angstrom2": 80.6, "formula": "Al25As45Ga20La13Pt57", "electron_barrier_eV": 1.03, "hole_barrier_eV": 0.71, "interface_energy_J_per_m2": 0.33, "k_mesh": [6, 2, 1], "largest_force_eV_per_angstrom": 0.102, "relaxation_settled": true, "thickest_mixed_layer_angstrom": 2.4, "contact_atoms": 70, "contact_atoms_over_3.6_angstrom_from_the_semiconductors": 41, "structure_from_the_learned_potential": {"lattice_angstrom": [[4.015, 4.015, 0.0], [-12.044, 8.029, 0.0], [3.516, -4.92, 41.972]], "species": ["Pt", "Pt", "Pt", "Pt", "Pt", "Pt", "Pt", "Pt", "Pt", "La", "La", "La", "As", "Pt", "Pt", "Pt", "Pt", "Pt", "Pt", "As", "As", "As", "As", "Al", "Al", "Al", "Al", "Al", "As", "As", "As", "As", "As", "Ga", "Ga", "Ga", "Ga", "Ga", "As", "As", "As", "As", "As", "Al", "Al", "Al", "Al", "Al", "As", "As", "As", "As", "As", "Ga", "Ga", "Ga", "Ga", "Ga", "As", "As", "As", "As", "As", "Al", "Al", "Al", "Al", "Al", "As", "As", "As", "As", "As", "Ga", "Ga", "Ga", "Ga", "Ga", "As", "As", "As", "As", "As", "Al", "Al", "Al", "Al", "Al", "As", "As", "As", "As", "As", "Ga", "Ga", "Ga", "Ga", "Ga", "As", "As", "As", "As", "As", "Pt", "La", "Pt", "Al", "Pt", "Pt", "Al", "Al", "Pt", "Pt", "Al", "Al", "Pt", "Pt", "Pt", "Pt", "Pt", "Pt", "La", "La", "La", "Pt", "Pt", "Pt", "Pt", "Pt", "Pt", "Pt", "Pt", "Pt", "La", "La", "La", "Pt", "Pt", "Pt", "Pt", "Pt", "Pt", "Pt", "Pt", "Pt", "Pt", "Pt", "Pt", "Pt", "Pt", "Pt", "La", "La", "La", "Pt", "Pt", "Pt", "Pt", "Pt", "Pt"], "cartesian_positions_angstrom": [[0.819, 1.602, -15.484], [-3.134, 7.545, -15.381], [-8.671, 8.697, -15.297], [-0.469, 6.914, -15.329], [-2.457, 4.829, -15.304], [-7.976, 6.089, -15.251], [-1.883, 2.185, -15.224], [-5.91, 8.022, -15.185], [2.832, 3.406, -15.127], [-5.084, 5.504, -13.583], [-6.675, 10.418, -13.491], [0.148, 4.368, -13.447], [-0.385, 1.046, -13.441], [-2.032, 6.421, -13.178], [-4.213, 8.475, -12.998], [-7.659, 7.571, -12.982], [-10.02, 9.594, -12.986], [-1.994, 2.552, -12.346], [2.423, 3.902, -11.63], [-2.778, 4.646, -11.615], [-5.917, 8.022, -11.348], [-2.445, 8.01, -11.291], [-9.337, 8.006, -11.224], [-2.006, 1.706, -10.058], [2.088, 2.118, -10.067], [-5.971, 6.013, -9.911], [-6.022, 10.03, -9.897], [-2.15, 6.067, -9.784], [0.024, 1.983, -8.648], [0.007, 6.012, -8.595], [-8.007, 6.029, -8.516], [-8.028, 10.11, -8.513], [-4.089, 6.009, -8.36], [0.006, 3.982, -7.172], [0.022, 0.06, -7.098], [-8.03, 8.072, -7.116], [-4.005, 3.946, -7.059], [-4.037, 8.063, -7.035], [-10.022, 8.039, -5.668], [-2.007, 8.017, -5.653], [-6.048, 8.041, -5.652], [2.002, 4.02, -5.694], [-1.977, 4.002, -5.68], [-6.022, 10.037, -4.256], [-2.007, 6.022, -4.256], [-6.022, 6.022, -4.256], [-10.037, 10.037, -4.256], [-2.007, 2.007, -4.256], [-8.029, 6.022, -2.844], [0.0, 6.022, -2.844], [-4.015, 6.022, -2.844], [-8.029, 10.037, -2.844], [0.0, 2.007, -2.844], [-8.029, 8.029, -1.422], [-4.015, 4.015, -1.422], [-4.015, 8.029, -1.422], [0.0, 0.0, -1.422], [0.0, 4.015, -1.422], [-10.037, 8.029, 0.0], [-2.007, 8.029, 0.0], [-6.022, 8.029, 0.0], [2.007, 4.015, 0.0], [-2.007, 4.015, 0.0], [-6.022, 10.037, 1.411], [-2.007, 6.022, 1.411], [-6.022, 6.022, 1.411], [-10.037, 10.037, 1.411], [-2.007, 2.007, 1.411], [-8.029, 6.022, 2.822], [0.0, 6.022, 2.822], [-4.015, 6.022, 2.822], [-8.029, 10.037, 2.822], [0.0, 2.007, 2.822], [-8.029, 8.029, 4.245], [-4.015, 4.015, 4.245], [-4.015, 8.029, 4.245], [0.0, 0.0, 4.245], [0.0, 4.015, 4.245], [-10.045, 7.995, 5.692], [-2.011, 8.064, 5.669], [-6.02, 8.058, 5.701], [2.009, 3.999, 5.67], [-1.998, 3.982, 5.646], [-1.965, 6.011, 6.989], [1.95, 1.984, 7.064], [-2.006, 1.988, 7.075], [-6.05, 6.056, 7.109], [-6.003, 10.036, 7.18], [-3.949, 5.972, 8.378], [-8.116, 10.019, 8.503], [-0.006, 6.003, 8.456], [-0.033, 2.043, 8.536], [-7.998, 6.119, 8.656], [-3.75, 7.94, 9.785], [-3.916, 3.995, 9.847], [3.874, 4.018, 9.887], [-0.063, 4.069, 9.972], [-8.135, 8.24, 10.213], [-10.303, 7.513, 11.337], [-5.828, 4.075, 11.316], [-5.431, 7.418, 11.446], [1.922, 4.109, 11.389], [-2.057, 4.005, 11.408], [-6.911, 9.24, 12.22], [-7.756, 5.981, 12.587], [-2.257, 2.026, 12.835], [-4.134, 6.591, 13.439], [-1.647, 7.497, 13.663], [-10.667, 7.493, 13.735], [-8.974, 9.476, 13.716], [-0.051, 1.521, 13.672], [-2.789, 4.588, 13.701], [1.463, 3.412, 13.683], [-0.426, 5.326, 13.972], [-6.235, 8.542, 14.55], [-5.882, 6.143, 15.181], [-3.902, 8.389, 15.192], [-0.788, 3.41, 15.521], [1.352, 1.386, 15.706], [-3.832, 2.993, 15.688], [-7.621, 10.134, 15.803], [2.227, 4.522, 16.349], [-2.856, 5.904, 16.462], [-8.595, 7.134, 16.444], [-3.678, 8.609, 17.948], [-2.313, 3.223, 17.946], [-9.088, 9.839, 18.052], [-5.011, 3.959, 17.947], [0.324, 2.56, 17.956], [-6.406, 9.159, 18.022], [-0.299, 5.242, 17.909], [-11.156, 7.883, 17.97], [-5.665, 6.588, 17.958], [-3.036, 5.89, 20.337], [2.316, 4.565, 20.326], [-8.361, 7.27, 20.337], [-3.911, 2.745, 20.128], [1.375, 1.436, 20.172], [-5.171, 8.139, 20.154], [-6.169, 5.015, 20.138], [-0.786, 3.714, 20.144], [-7.48, 10.376, 20.172], [-3.674, 8.577, 22.366], [-2.368, 3.218, 22.303], [-9.048, 9.924, 22.317], [-5.023, 3.886, 22.305], [0.298, 2.566, 22.352], [-6.354, 9.244, 22.324], [-0.352, 5.237, 22.345], [-11.051, 7.906, 22.324], [-5.697, 6.58, 22.287], [-2.973, 5.992, 24.422], [2.307, 4.54, 24.39], [-8.395, 7.21, 24.419], [-3.875, 2.79, 24.524], [1.462, 1.416, 24.471], [-5.331, 8.053, 24.509], [-6.01, 5.102, 24.486], [-0.912, 3.681, 24.513], [-7.458, 10.374, 24.497]]}, "structure_relaxed_in_r2scan": {"lattice_angstrom": [[4.015, 4.015, 0.0], [-12.044, 8.029, 0.0], [3.541, -4.895, 41.923]], "species": ["Pt", "Pt", "Pt", "Pt", "Pt", "Pt", "Pt", "Pt", "Pt", "La", "La", "La", "As", "Pt", "Pt", "Pt", "Pt", "Pt", "Pt", "As", "As", "As", "As", "Al", "Al", "Al", "Al", "Al", "As", "As", "As", "As", "As", "Ga", "Ga", "Ga", "Ga", "Ga", "As", "As", "As", "As", "As", "Al", "Al", "Al", "Al", "Al", "As", "As", "As", "As", "As", "Ga", "Ga", "Ga", "Ga", "Ga", "As", "As", "As", "As", "As", "Al", "Al", "Al", "Al", "Al", "As", "As", "As", "As", "As", "Ga", "Ga", "Ga", "Ga", "Ga", "As", "As", "As", "As", "As", "Al", "Al", "Al", "Al", "Al", "As", "As", "As", "As", "As", "Ga", "Ga", "Ga", "Ga", "Ga", "As", "As", "As", "As", "As", "Pt", "La", "Pt", "Al", "Pt", "Pt", "Al", "Al", "Pt", "Pt", "Al", "Al", "Pt", "Pt", "Pt", "Pt", "Pt", "Pt", "La", "La", "La", "Pt", "Pt", "Pt", "Pt", "Pt", "Pt", "Pt", "Pt", "Pt", "La", "La", "La", "Pt", "Pt", "Pt", "Pt", "Pt", "Pt", "Pt", "Pt", "Pt", "Pt", "Pt", "Pt", "Pt", "Pt", "Pt", "La", "La", "La", "Pt", "Pt", "Pt", "Pt", "Pt", "Pt"], "cartesian_positions_angstrom": [[0.815, 1.52, -15.486], [-3.126, 7.556, -15.373], [-8.658, 8.701, -15.313], [-0.483, 6.871, -15.372], [-2.491, 4.818, -15.325], [-7.993, 6.089, -15.264], [-1.871, 2.224, -15.235], [-5.921, 8.017, -15.179], [2.799, 3.363, -15.177], [-5.071, 5.453, -13.604], [-6.675, 10.442, -13.53], [0.167, 4.404, -13.474], [-0.48, 1.02, -13.495], [-2.04, 6.397, -13.209], [-4.244, 8.433, -13.007], [-7.654, 7.619, -12.988], [-10.039, 9.62, -13.016], [-1.936, 2.575, -12.265], [2.429, 3.896, -11.584], [-2.818, 4.655, -11.596], [-5.931, 8.024, -11.317], [-2.451, 8.02, -11.312], [-9.375, 8.024, -11.251], [-1.97, 1.703, -10.007], [2.087, 2.106, -10.039], [-5.964, 6.002, -9.904], [-6.019, 10.042, -9.893], [-2.143, 6.08, -9.798], [0.043, 1.985, -8.6], [0.008, 6.018, -8.592], [-8.006, 6.032, -8.514], [-8.019, 10.11, -8.495], [-4.078, 6.004, -8.353], [0.004, 3.998, -7.156], [0.028, 0.053, -7.078], [-8.026, 8.07, -7.112], [-4.007, 3.948, -7.053], [-4.038, 8.057, -7.036], [-10.018, 8.038, -5.664], [-2.01, 8.017, -5.652], [-6.047, 8.042, -5.651], [2.003, 4.021, -5.688], [-1.98, 4.003, -5.677], [-6.022, 10.037, -4.256], [-2.007, 6.022, -4.256], [-6.022, 6.022, -4.256], [-10.037, 10.037, -4.256], [-2.007, 2.007, -4.256], [-8.029, 6.022, -2.844], [0.0, 6.022, -2.844], [-4.015, 6.022, -2.844], [-8.029, 10.037, -2.844], [0.0, 2.007, -2.844], [-8.029, 8.029, -1.422], [-4.015, 4.015, -1.422], [-4.015, 8.029, -1.422], [0.0, 0.0, -1.422], [0.0, 4.015, -1.422], [-10.037, 8.029, 0.0], [-2.007, 8.029, 0.0], [-6.022, 8.029, 0.0], [2.007, 4.015, 0.0], [-2.007, 4.015, 0.0], [-6.022, 10.037, 1.411], [-2.007, 6.022, 1.411], [-6.022, 6.022, 1.411], [-10.037, 10.037, 1.411], [-2.007, 2.007, 1.411], [-8.029, 6.022, 2.822], [0.0, 6.022, 2.822], [-4.015, 6.022, 2.822], [-8.029, 10.037, 2.822], [0.0, 2.007, 2.822], [-8.029, 8.029, 4.245], [-4.015, 4.015, 4.245], [-4.015, 8.029, 4.245], [0.0, 0.0, 4.245], [0.0, 4.015, 4.245], [-10.045, 8.008, 5.689], [-2.013, 8.059, 5.657], [-6.02, 8.064, 5.687], [2.008, 4.004, 5.668], [-1.996, 3.984, 5.639], [-1.97, 6.01, 6.99], [1.962, 1.994, 7.078], [-2.002, 1.994, 7.08], [-6.046, 6.055, 7.088], [-6.003, 10.047, 7.168], [-3.963, 5.967, 8.36], [-8.093, 10.053, 8.512], [-0.007, 6.018, 8.449], [-0.025, 2.051, 8.536], [-7.993, 6.116, 8.623], [-3.754, 7.943, 9.761], [-3.931, 4.005, 9.852], [3.9, 4.053, 9.918], [-0.061, 4.088, 9.962], [-8.105, 8.216, 10.155], [-10.249, 7.508, 11.315], [-5.867, 4.09, 11.314], [-5.432, 7.391, 11.408], [1.921, 4.108, 11.382], [-2.06, 4.0, 11.39], [-6.911, 9.21, 12.236], [-7.768, 6.026, 12.628], [-2.256, 2.034, 12.839], [-4.153, 6.582, 13.453], [-1.614, 7.402, 13.655], [-10.69, 7.448, 13.725], [-8.964, 9.432, 13.759], [-0.053, 1.529, 13.708], [-2.763, 4.569, 13.717], [1.511, 3.376, 13.664], [-0.379, 5.286, 14.032], [-6.244, 8.545, 14.593], [-5.925, 6.156, 15.161], [-3.892, 8.412, 15.155], [-0.778, 3.401, 15.585], [1.377, 1.375, 15.738], [-3.84, 3.029, 15.731], [-7.611, 10.154, 15.84], [2.212, 4.522, 16.404], [-2.888, 5.929, 16.473], [-8.59, 7.143, 16.492], [-3.695, 8.618, 17.992], [-2.326, 3.234, 17.962], [-9.102, 9.869, 18.068], [-5.044, 3.927, 17.97], [0.311, 2.558, 17.974], [-6.423, 9.159, 18.048], [-0.32, 5.242, 17.928], [-11.144, 7.891, 17.994], [-5.684, 6.576, 17.989], [-3.013, 5.898, 20.332], [2.308, 4.553, 20.334], [-8.38, 7.27, 20.344], [-3.86, 2.749, 20.124], [1.352, 1.428, 20.179], [-5.202, 8.121, 20.158], [-6.146, 5.043, 20.139], [-0.788, 3.697, 20.144], [-7.512, 10.396, 20.168], [-3.674, 8.579, 22.326], [-2.361, 3.223, 22.299], [-9.056, 9.937, 22.296], [-5.017, 3.886, 22.26], [0.308, 2.586, 22.34], [-6.371, 9.24, 22.279], [-0.371, 5.241, 22.312], [-11.055, 7.907, 22.315], [-5.687, 6.574, 22.28], [-2.959, 5.982, 24.376], [2.31, 4.54, 24.376], [-8.393, 7.207, 24.393], [-3.882, 2.788, 24.477], [1.451, 1.429, 24.428], [-5.323, 8.097, 24.45], [-6.017, 5.08, 24.427], [-0.891, 3.674, 24.48], [-7.447, 10.35, 24.439]]}}, {"contact_face": "(10-10)", "contact_strains_percent": [4.6, -3.0], "area_angstrom2": 96.7, "formula": "Al30As48Ga26La12Pt71", "electron_barrier_eV": 1.15, "hole_barrier_eV": 0.59, "interface_energy_J_per_m2": 0.3, "k_mesh": [6, 2, 1], "largest_force_eV_per_angstrom": 0.103, "relaxation_settled": true, "thickest_mixed_layer_angstrom": 3.6, "contact_atoms": 83, "contact_atoms_over_3.6_angstrom_from_the_semiconductors": 42, "structure_from_the_learned_potential": {"lattice_angstrom": [[4.015, 4.015, 0.0], [-12.044, 12.044, 0.0], [-1.002, 0.121, 39.908]], "species": ["La", "La", "La", "La", "Pt", "Pt", "Pt", "Pt", "Pt", "Pt", "Pt", "Pt", "Pt", "Pt", "Ga", "Pt", "Al", "Pt", "Pt", "Pt", "Pt", "Al", "Al", "Al", "Al", "Pt", "Al", "Pt", "As", "As", "As", "As", "As", "As", "Ga", "Ga", "Ga", "Ga", "Ga", "Ga", "As", "As", "As", "As", "As", "As", "Al", "Al", "Al", "Al", "Al", "Al", "As", "As", "As", "As", "As", "As", "Ga", "Ga", "Ga", "Ga", "Ga", "Ga", "As", "As", "As", "As", "As", "As", "Al", "Al", "Al", "Al", "Al", "Al", "As", "As", "As", "As", "As", "As", "Ga", "Ga", "Ga", "Ga", "Ga", "Ga", "As", "As", "As", "As", "As", "As", "Al", "Al", "Al", "Al", "Al", "Al", "As", "As", "As", "As", "As", "As", "Ga", "Ga", "Ga", "Ga", "Ga", "Ga", "As", "Pt", "As", "As", "As", "Pt", "As", "Pt", "Pt", "Ga", "Al", "Al", "Al", "Al", "As", "Pt", "Pt", "Pt", "Al", "Pt", "Pt", "Pt", "Pt", "Pt", "Pt", "Pt", "Al", "Pt", "Pt", "Pt", "Pt", "La", "La", "La", "La", "Pt", "Pt", "Pt", "Pt", "Pt", "Pt", "Pt", "Pt", "Pt", "Pt", "Pt", "Pt", "Pt", "Pt", "Pt", "Pt", "La", "La", "La", "La", "Pt", "Pt", "Pt", "Pt", "Pt", "Pt", "Pt", "Pt", "Pt", "Pt", "Pt", "Pt", "Pt", "Pt", "Pt", "Pt", "Pt", "Pt", "Pt", "Pt"], "cartesian_positions_angstrom": [[-4.941, 12.512, -14.143], [-1.871, 9.447, -14.059], [-7.977, 15.567, -14.084], [1.251, 6.53, -13.998], [-8.242, 12.085, -13.921], [-2.379, 5.962, -13.883], [0.531, 3.015, -13.802], [-5.241, 9.031, -13.773], [-9.946, 13.452, -12.402], [-4.158, 7.182, -12.055], [-6.919, 10.442, -12.123], [-9.721, 10.815, -12.043], [-0.554, 4.832, -12.033], [2.058, 4.1, -11.775], [-6.459, 7.991, -11.713], [-1.497, 7.368, -11.74], [-7.545, 12.922, -11.666], [-3.212, 4.583, -11.68], [-4.893, 12.373, -11.277], [-3.826, 9.86, -11.358], [-0.272, 2.216, -11.164], [-11.664, 11.876, -10.793], [1.214, 6.297, -10.741], [-5.462, 5.558, -10.61], [-2.008, 5.841, -9.9], [-9.348, 14.075, -9.838], [-6.174, 10.68, -9.832], [-6.499, 13.939, -9.642], [0.439, 2.067, -8.776], [-4.058, 10.031, -8.722], [-8.256, 10.071, -8.552], [-4.077, 5.967, -8.569], [0.04, 6.032, -8.562], [-8.052, 14.04, -7.891], [-4.054, 8.036, -7.207], [-7.978, 8.011, -7.212], [0.058, 4.014, -7.202], [-0.012, 8.018, -7.09], [0.012, 0.242, -7.053], [-8.063, 11.844, -6.864], [-5.944, 12.013, -5.658], [-10.09, 12.055, -5.567], [-2.049, 8.028, -5.699], [-6.022, 8.031, -5.706], [1.992, 4.049, -5.67], [-1.964, 3.996, -5.716], [-6.022, 10.037, -4.256], [-10.037, 10.037, -4.256], [-2.007, 6.022, -4.256], [-6.022, 6.022, -4.256], [2.007, 2.007, -4.256], [-2.007, 2.007, -4.256], [-4.015, 10.037, -2.844], [-8.029, 10.037, -2.844], [0.0, 6.022, -2.844], [-4.015, 6.022, -2.844], [-8.029, 14.051, -2.844], [0.0, 2.007, -2.844], [-8.029, 8.029, -1.422], [-8.029, 12.044, -1.422], [-4.015, 4.015, -1.422], [-4.015, 8.029, -1.422], [0.0, 0.0, -1.422], [0.0, 4.015, -1.422], [-6.022, 12.044, 0.0], [-10.037, 12.044, 0.0], [-2.007, 8.029, 0.0], [-6.022, 8.029, 0.0], [2.007, 4.015, 0.0], [-2.007, 4.015, 0.0], [-6.022, 10.037, 1.411], [-10.037, 10.037, 1.411], [-2.007, 6.022, 1.411], [-6.022, 6.022, 1.411], [2.007, 2.007, 1.411], [-2.007, 2.007, 1.411], [-4.015, 10.037, 2.822], [-8.029, 10.037, 2.822], [0.0, 6.022, 2.822], [-4.015, 6.022, 2.822], [-8.029, 14.051, 2.822], [0.0, 2.007, 2.822], [-8.029, 8.029, 4.245], [-8.029, 12.044, 4.245], [-4.015, 4.015, 4.245], [-4.015, 8.029, 4.245], [0.0, 0.0, 4.245], [0.0, 4.015, 4.245], [-6.057, 12.078, 5.677], [-10.044, 12.041, 5.695], [-1.981, 8.015, 5.647], [-6.039, 8.044, 5.614], [2.02, 4.008, 5.731], [-1.985, 3.966, 5.668], [-5.988, 6.045, 6.992], [-6.139, 10.03, 7.015], [-1.871, 5.986, 7.03], [-6.134, 14.066, 7.148], [-10.006, 14.02, 7.164], [-1.956, 2.013, 7.18], [-4.073, 10.036, 8.253], [-3.913, 6.114, 8.3], [-8.125, 10.001, 8.507], [0.071, 1.98, 8.611], [0.032, 6.008, 8.604], [-8.067, 14.035, 8.717], [-4.19, 4.191, 9.734], [-4.224, 11.923, 9.776], [-3.903, 8.135, 9.758], [-8.044, 11.907, 10.065], [0.402, 3.958, 10.103], [3.829, 4.06, 10.197], [-6.066, 7.457, 10.802], [-2.07, 8.921, 11.293], [-6.0, 11.354, 11.384], [-10.049, 11.959, 11.588], [-1.772, 6.507, 11.657], [2.061, 4.561, 11.904], [-1.298, 3.078, 11.921], [-3.298, 4.557, 11.994], [-5.462, 9.06, 12.537], [1.919, 2.165, 12.647], [-4.658, 6.575, 12.796], [0.174, 6.39, 13.311], [-6.069, 12.673, 13.447], [3.88, 3.881, 13.439], [-3.048, 9.242, 13.63], [0.169, 3.923, 13.889], [-9.937, 11.054, 13.988], [-2.286, 6.537, 14.1], [-7.054, 8.56, 14.35], [-8.319, 13.59, 14.353], [-1.709, 1.72, 14.456], [-4.617, 4.648, 14.565], [-4.72, 10.818, 14.57], [-4.632, 7.78, 14.956], [-7.405, 11.03, 14.908], [1.04, 1.475, 14.955], [-2.1, 4.266, 14.981], [-9.35, 12.065, 16.508], [-0.524, 3.063, 16.506], [-6.217, 9.279, 16.584], [-3.374, 6.034, 16.584], [3.05, 3.579, 16.668], [-2.758, 9.751, 16.801], [-5.776, 12.87, 16.755], [-0.017, 6.426, 16.789], [-4.804, 7.679, 18.141], [-7.794, 10.696, 18.18], [1.138, 1.57, 18.049], [-1.926, 4.539, 18.184], [-4.35, 5.161, 19.042], [-7.33, 8.153, 18.929], [-10.349, 11.166, 18.951], [-1.338, 2.076, 18.957], [-2.337, 7.107, 18.946], [-5.354, 10.123, 19.089], [-8.378, 13.174, 18.891], [0.63, 4.071, 18.908], [-2.837, 9.636, 19.778], [-5.85, 12.657, 19.723], [3.161, 3.605, 19.698], [0.172, 6.618, 19.739], [-4.858, 7.641, 21.312], [-7.871, 10.646, 21.298], [1.158, 1.611, 21.268], [-1.856, 4.61, 21.303], [-1.373, 8.07, 21.32], [-4.269, 11.228, 21.317], [-7.398, 14.137, 21.26], [1.65, 5.091, 21.292], [-2.838, 9.641, 22.861], [-5.864, 12.651, 22.826], [3.178, 3.615, 22.847], [0.144, 6.588, 22.891], [-2.359, 7.133, 23.677], [-5.369, 10.107, 23.607], [-8.393, 13.133, 23.583], [0.641, 4.066, 23.629], [-4.337, 5.114, 23.62], [-7.371, 8.119, 23.721], [-10.339, 11.17, 23.565], [-1.355, 2.11, 23.652], [-4.87, 7.605, 24.456], [-7.849, 10.605, 24.482], [1.122, 1.586, 24.502], [-1.83, 4.643, 24.43]]}, "structure_relaxed_in_r2scan": {"lattice_angstrom": [[4.015, 4.015, 0.0], [-12.044, 12.044, 0.0], [-0.989, 0.131, 39.844]], "species": ["La", "La", "La", "La", "Pt", "Pt", "Pt", "Pt", "Pt", "Pt", "Pt", "Pt", "Pt", "Pt", "Ga", "Pt", "Al", "Pt", "Pt", "Pt", "Pt", "Al", "Al", "Al", "Al", "Pt", "Al", "Pt", "As", "As", "As", "As", "As", "As", "Ga", "Ga", "Ga", "Ga", "Ga", "Ga", "As", "As", "As", "As", "As", "As", "Al", "Al", "Al", "Al", "Al", "Al", "As", "As", "As", "As", "As", "As", "Ga", "Ga", "Ga", "Ga", "Ga", "Ga", "As", "As", "As", "As", "As", "As", "Al", "Al", "Al", "Al", "Al", "Al", "As", "As", "As", "As", "As", "As", "Ga", "Ga", "Ga", "Ga", "Ga", "Ga", "As", "As", "As", "As", "As", "As", "Al", "Al", "Al", "Al", "Al", "Al", "As", "As", "As", "As", "As", "As", "Ga", "Ga", "Ga", "Ga", "Ga", "Ga", "As", "Pt", "As", "As", "As", "Pt", "As", "Pt", "Pt", "Ga", "Al", "Al", "Al", "Al", "As", "Pt", "Pt", "Pt", "Al", "Pt", "Pt", "Pt", "Pt", "Pt", "Pt", "Pt", "Al", "Pt", "Pt", "Pt", "Pt", "La", "La", "La", "La", "Pt", "Pt", "Pt", "Pt", "Pt", "Pt", "Pt", "Pt", "Pt", "Pt", "Pt", "Pt", "Pt", "Pt", "Pt", "Pt", "La", "La", "La", "La", "Pt", "Pt", "Pt", "Pt", "Pt", "Pt", "Pt", "Pt", "Pt", "Pt", "Pt", "Pt", "Pt", "Pt", "Pt", "Pt", "Pt", "Pt", "Pt", "Pt"], "cartesian_positions_angstrom": [[-4.983, 12.482, -14.129], [-1.862, 9.464, -14.076], [-8.002, 15.536, -14.1], [1.254, 6.512, -14.022], [-8.289, 12.087, -13.874], [-2.391, 5.98, -13.822], [0.514, 3.021, -13.792], [-5.254, 9.016, -13.757], [-9.99, 13.454, -12.364], [-4.148, 7.189, -12.006], [-6.942, 10.449, -12.147], [-9.756, 10.81, -12.026], [-0.543, 4.842, -12.037], [2.06, 4.093, -11.772], [-6.462, 7.994, -11.73], [-1.478, 7.363, -11.669], [-7.556, 12.963, -11.619], [-3.19, 4.605, -11.599], [-4.895, 12.408, -11.201], [-3.854, 9.879, -11.351], [-0.297, 2.24, -11.204], [-11.69, 11.869, -10.806], [1.176, 6.282, -10.727], [-5.463, 5.574, -10.587], [-1.969, 5.841, -9.845], [-9.311, 14.04, -9.807], [-6.148, 10.6, -9.887], [-6.487, 13.986, -9.571], [0.43, 2.09, -8.811], [-4.053, 10.002, -8.709], [-8.232, 10.08, -8.548], [-4.072, 5.969, -8.546], [0.075, 6.028, -8.515], [-8.06, 14.066, -7.832], [-4.046, 8.028, -7.187], [-7.974, 8.003, -7.23], [0.067, 4.0, -7.187], [-0.009, 8.02, -7.075], [0.01, 0.288, -7.07], [-8.047, 11.846, -6.853], [-5.922, 12.011, -5.664], [-10.093, 12.055, -5.578], [-2.044, 8.026, -5.697], [-6.026, 8.031, -5.709], [1.997, 4.051, -5.665], [-1.961, 3.998, -5.716], [-6.022, 10.037, -4.256], [-10.037, 10.037, -4.256], [-2.007, 6.022, -4.256], [-6.022, 6.022, -4.256], [2.007, 2.007, -4.256], [-2.007, 2.007, -4.256], [-4.015, 10.037, -2.844], [-8.029, 10.037, -2.844], [0.0, 6.022, -2.844], [-4.015, 6.022, -2.844], [-8.029, 14.051, -2.844], [0.0, 2.007, -2.844], [-8.029, 8.029, -1.422], [-8.029, 12.044, -1.422], [-4.015, 4.015, -1.422], [-4.015, 8.029, -1.422], [0.0, 0.0, -1.422], [0.0, 4.015, -1.422], [-6.022, 12.044, 0.0], [-10.037, 12.044, 0.0], [-2.007, 8.029, 0.0], [-6.022, 8.029, 0.0], [2.007, 4.015, 0.0], [-2.007, 4.015, 0.0], [-6.022, 10.037, 1.411], [-10.037, 10.037, 1.411], [-2.007, 6.022, 1.411], [-6.022, 6.022, 1.411], [2.007, 2.007, 1.411], [-2.007, 2.007, 1.411], [-4.015, 10.037, 2.822], [-8.029, 10.037, 2.822], [0.0, 6.022, 2.822], [-4.015, 6.022, 2.822], [-8.029, 14.051, 2.822], [0.0, 2.007, 2.822], [-8.029, 8.029, 4.245], [-8.029, 12.044, 4.245], [-4.015, 4.015, 4.245], [-4.015, 8.029, 4.245], [0.0, 0.0, 4.245], [0.0, 4.015, 4.245], [-6.052, 12.06, 5.677], [-10.041, 12.028, 5.687], [-1.979, 8.006, 5.653], [-6.036, 8.027, 5.62], [2.022, 4.001, 5.719], [-1.983, 3.969, 5.663], [-5.978, 6.031, 7.007], [-6.127, 10.012, 7.026], [-1.861, 5.976, 7.04], [-6.118, 14.05, 7.142], [-9.995, 14.01, 7.148], [-1.952, 2.01, 7.161], [-4.057, 10.021, 8.284], [-3.901, 6.088, 8.325], [-8.108, 9.979, 8.513], [0.074, 1.978, 8.591], [0.057, 6.023, 8.614], [-8.057, 14.02, 8.695], [-4.176, 4.191, 9.828], [-4.219, 11.916, 9.806], [-3.89, 8.108, 9.769], [-8.043, 11.9, 10.048], [0.408, 3.959, 10.075], [3.827, 4.044, 10.157], [-6.056, 7.455, 10.843], [-2.07, 8.932, 11.403], [-6.02, 11.396, 11.381], [-10.066, 11.974, 11.533], [-1.878, 6.496, 11.499], [2.086, 4.544, 11.874], [-1.319, 3.028, 11.873], [-3.24, 4.522, 12.086], [-5.509, 9.142, 12.517], [1.93, 2.159, 12.602], [-4.475, 6.668, 12.694], [0.158, 6.408, 13.264], [-6.107, 12.729, 13.437], [3.852, 3.88, 13.514], [-3.086, 9.317, 13.69], [0.112, 3.945, 13.817], [-9.91, 11.109, 13.939], [-2.193, 6.518, 14.085], [-7.048, 8.614, 14.329], [-8.347, 13.614, 14.367], [-1.736, 1.745, 14.429], [-4.755, 4.825, 14.498], [-4.736, 10.889, 14.553], [-4.604, 7.746, 14.898], [-7.401, 11.091, 14.943], [1.031, 1.535, 14.914], [-2.144, 4.276, 14.963], [-9.41, 12.072, 16.486], [-0.578, 3.03, 16.508], [-6.234, 9.26, 16.553], [-3.355, 6.032, 16.563], [3.081, 3.611, 16.753], [-2.786, 9.728, 16.854], [-5.771, 12.888, 16.794], [-0.031, 6.427, 16.809], [-4.828, 7.668, 18.128], [-7.808, 10.71, 18.105], [1.13, 1.587, 18.045], [-1.92, 4.554, 18.18], [-4.37, 5.145, 18.987], [-7.336, 8.189, 18.942], [-10.35, 11.178, 18.959], [-1.361, 2.072, 18.941], [-2.36, 7.111, 18.941], [-5.367, 10.146, 19.052], [-8.376, 13.176, 18.873], [0.618, 4.078, 18.901], [-2.86, 9.647, 19.774], [-5.862, 12.661, 19.727], [3.149, 3.605, 19.725], [0.16, 6.618, 19.738], [-4.861, 7.637, 21.298], [-7.881, 10.654, 21.276], [1.154, 1.61, 21.256], [-1.858, 4.626, 21.304], [-1.368, 8.099, 21.283], [-4.271, 11.255, 21.303], [-7.398, 14.139, 21.249], [1.656, 5.113, 21.28], [-2.844, 9.653, 22.808], [-5.87, 12.657, 22.807], [3.165, 3.612, 22.811], [0.144, 6.616, 22.836], [-2.365, 7.144, 23.636], [-5.378, 10.11, 23.564], [-8.409, 13.127, 23.554], [0.632, 4.097, 23.619], [-4.347, 5.14, 23.589], [-7.379, 8.124, 23.709], [-10.357, 11.163, 23.565], [-1.36, 2.119, 23.626], [-4.861, 7.622, 24.446], [-7.86, 10.603, 24.488], [1.106, 1.59, 24.48], [-1.855, 4.659, 24.416]]}}, {"contact_face": "(11-20)", "contact_strains_percent": [2.2, -4.5], "area_angstrom2": 80.6, "formula": "Al26As40Ga20La10Pt48", "electron_barrier_eV": 0.96, "hole_barrier_eV": 0.78, "interface_energy_J_per_m2": 0.38, "rough_electron_barriers_at_the_semiconductors_upper_and_lower_faces_from_the_field_in_its_middle_eV": [0.89, 1.03], "k_mesh": [4, 4, 1], "largest_force_eV_per_angstrom": 0.051, "relaxation_settled": true, "thickest_mixed_layer_angstrom": 2.2, "contact_atoms": 58, "contact_atoms_over_3.6_angstrom_from_the_semiconductors": 32, "structure_from_the_learned_potential": {"lattice_angstrom": [[4.015, 8.029, 0.0], [-8.029, 4.015, 0.0], [0.984, -3.201, 37.524]], "species": ["La", "La", "Pt", "Pt", "Pt", "Pt", "Pt", "Pt", "Pt", "Pt", "Pt", "Pt", "Pt", "La", "La", "Al", "Pt", "Pt", "Pt", "Pt", "Al", "Al", "Al", "Al", "Al", "Pt", "Al", "As", "As", "As", "As", "As", "Ga", "Ga", "Ga", "Ga", "Ga", "As", "As", "As", "As", "As", "Al", "Al", "Al", "Al", "Al", "As", "As", "As", "As", "As", "Ga", "Ga", "Ga", "Ga", "Ga", "As", "As", "As", "As", "As", "Al", "Al", "Al", "Al", "Al", "As", "As", "As", "As", "As", "Ga", "Ga", "Ga", "Ga", "Ga", "As", "As", "As", "As", "As", "Al", "Al", "Al", "Al", "Al", "As", "As", "As", "As", "As", "Ga", "Ga", "Ga", "Ga", "Ga", "As", "As", "As", "As", "As", "Pt", "Al", "Al", "Pt", "Al", "Al", "Pt", "Pt", "Pt", "Pt", "Pt", "La", "La", "Pt", "Pt", "Pt", "Pt", "Pt", "Pt", "Pt", "Pt", "Pt", "Pt", "La", "La", "Pt", "Pt", "Pt", "Pt", "Pt", "La", "La", "Pt", "Pt", "Pt", "Pt", "Pt", "Pt", "Pt", "Pt", "Pt", "Pt"], "cartesian_positions_angstrom": [[-3.13, 9.653, -14.994], [-5.156, 5.637, -14.844], [2.227, 6.982, -14.774], [-0.54, 8.344, -14.727], [0.23, 2.966, -14.719], [-0.136, 5.653, -14.696], [-2.152, 1.654, -14.678], [-2.54, 4.356, -14.634], [-0.111, 0.462, -13.383], [-4.296, 2.652, -13.354], [1.964, 4.797, -13.256], [-2.051, 6.661, -13.108], [-6.558, 6.368, -12.218], [0.8, 7.769, -12.186], [-1.072, 3.803, -12.104], [-4.312, 10.291, -12.091], [-3.852, 5.105, -11.881], [-2.016, 9.017, -11.801], [-6.208, 3.72, -11.486], [-4.52, 7.861, -11.265], [-4.009, 2.756, -10.952], [-0.274, 0.752, -10.933], [-2.362, 6.706, -10.529], [2.238, 5.576, -9.984], [-5.692, 5.784, -9.997], [-2.053, 1.888, -9.853], [-2.309, 10.105, -9.642], [-0.074, 6.013, -9.013], [0.149, 1.991, -8.586], [-3.833, 6.09, -8.472], [-0.107, 10.044, -8.436], [-4.188, 10.025, -8.201], [-0.022, 4.085, -7.286], [0.014, 7.898, -7.235], [-3.961, 4.052, -7.051], [-0.016, 0.102, -7.0], [-4.032, 7.968, -6.923], [-5.996, 4.031, -5.646], [1.916, 4.019, -5.672], [1.95, 8.032, -5.679], [-1.936, 4.021, -5.697], [-1.94, 7.999, -5.668], [-2.007, 10.037, -4.256], [-6.022, 6.022, -4.256], [2.007, 6.022, -4.256], [-2.007, 2.007, -4.256], [-2.007, 6.022, -4.256], [0.0, 10.037, -2.844], [-4.015, 6.022, -2.844], [-4.015, 10.037, -2.844], [0.0, 2.007, -2.844], [0.0, 6.022, -2.844], [-4.015, 4.015, -1.422], [-4.015, 8.029, -1.422], [0.0, 0.0, -1.422], [0.0, 4.015, -1.422], [0.0, 8.029, -1.422], [-6.022, 4.015, 0.0], [2.007, 4.015, 0.0], [2.007, 8.029, 0.0], [-2.007, 4.015, 0.0], [-2.007, 8.029, 0.0], [-2.007, 10.037, 1.411], [-6.022, 6.022, 1.411], [2.007, 6.022, 1.411], [-2.007, 2.007, 1.411], [-2.007, 6.022, 1.411], [0.0, 10.037, 2.822], [-4.015, 6.022, 2.822], [-4.015, 10.037, 2.822], [0.0, 2.007, 2.822], [0.0, 6.022, 2.822], [-4.015, 4.015, 4.245], [-4.015, 8.029, 4.245], [0.0, 0.0, 4.245], [0.0, 4.015, 4.245], [0.0, 8.029, 4.245], [-6.029, 4.013, 5.667], [2.007, 4.031, 5.67], [2.005, 8.018, 5.681], [-1.998, 4.01, 5.672], [-2.006, 8.013, 5.683], [-6.03, 6.033, 7.053], [-2.045, 10.033, 7.072], [-2.003, 2.004, 7.076], [-1.961, 6.001, 7.102], [1.998, 6.021, 7.111], [-4.013, 6.05, 8.435], [-0.025, 10.026, 8.434], [0.013, 1.992, 8.503], [-4.035, 10.069, 8.55], [0.028, 5.934, 8.586], [-4.042, 4.033, 9.808], [0.036, 8.024, 9.866], [-4.038, 8.026, 9.9], [0.006, 0.036, 9.996], [0.039, 3.893, 10.059], [-1.963, 8.052, 11.308], [-2.128, 4.007, 11.321], [1.99, 8.389, 11.395], [-5.973, 4.116, 11.414], [-5.892, 7.729, 11.491], [2.443, 6.05, 12.184], [-2.559, 6.068, 12.597], [-3.465, 2.365, 12.64], [-5.31, 5.851, 12.948], [-3.456, 9.484, 13.202], [0.844, 7.318, 13.466], [-5.702, 3.196, 13.683], [-1.164, 8.571, 13.742], [-3.225, 4.373, 14.344], [-0.958, 5.849, 14.545], [-3.566, 7.259, 14.545], [-0.126, 0.546, 14.649], [1.656, 4.31, 14.666], [-2.846, 1.717, 14.823], [-3.064, 9.654, 15.685], [-5.239, 5.414, 15.76], [0.801, 7.379, 15.895], [-1.225, 3.536, 15.897], [-4.76, 7.794, 17.164], [0.842, 2.466, 17.208], [2.875, 6.447, 17.226], [-6.857, 3.815, 17.237], [-1.543, 1.124, 17.269], [-4.247, 2.521, 17.264], [-2.171, 6.464, 17.284], [0.484, 5.128, 17.344], [-5.168, 5.467, 18.587], [-3.132, 9.479, 18.562], [-1.134, 3.412, 18.688], [0.88, 7.464, 18.668], [-0.178, 0.462, 20.051], [1.864, 4.47, 20.01], [-3.172, 4.468, 20.014], [-1.167, 8.47, 20.013], [-2.847, 1.788, 20.006], [-0.794, 5.773, 19.987], [-5.546, 3.144, 19.994], [-3.546, 7.164, 19.955], [-1.186, 3.441, 21.456], [0.872, 7.476, 21.397], [-5.191, 5.469, 21.396], [-3.208, 9.506, 21.352]]}, "structure_relaxed_in_r2scan": {"lattice_angstrom": [[4.015, 8.029, 0.0], [-8.029, 4.015, 0.0], [1.023, -3.163, 37.588]], "species": ["La", "La", "Pt", "Pt", "Pt", "Pt", "Pt", "Pt", "Pt", "Pt", "Pt", "Pt", "Pt", "La", "La", "Al", "Pt", "Pt", "Pt", "Pt", "Al", "Al", "Al", "Al", "Al", "Pt", "Al", "As", "As", "As", "As", "As", "Ga", "Ga", "Ga", "Ga", "Ga", "As", "As", "As", "As", "As", "Al", "Al", "Al", "Al", "Al", "As", "As", "As", "As", "As", "Ga", "Ga", "Ga", "Ga", "Ga", "As", "As", "As", "As", "As", "Al", "Al", "Al", "Al", "Al", "As", "As", "As", "As", "As", "Ga", "Ga", "Ga", "Ga", "Ga", "As", "As", "As", "As", "As", "Al", "Al", "Al", "Al", "Al", "As", "As", "As", "As", "As", "Ga", "Ga", "Ga", "Ga", "Ga", "As", "As", "As", "As", "As", "Pt", "Al", "Al", "Pt", "Al", "Al", "Pt", "Pt", "Pt", "Pt", "Pt", "La", "La", "Pt", "Pt", "Pt", "Pt", "Pt", "Pt", "Pt", "Pt", "Pt", "Pt", "La", "La", "Pt", "Pt", "Pt", "Pt", "Pt", "La", "La", "Pt", "Pt", "Pt", "Pt", "Pt", "Pt", "Pt", "Pt", "Pt", "Pt"], "cartesian_positions_angstrom": [[-3.14, 9.598, -15.011], [-5.152, 5.576, -14.864], [2.21, 6.942, -14.783], [-0.511, 8.28, -14.753], [0.208, 2.924, -14.75], [-0.139, 5.593, -14.683], [-2.16, 1.611, -14.66], [-2.52, 4.282, -14.631], [-0.067, 0.394, -13.452], [-4.376, 2.607, -13.411], [2.04, 4.713, -13.332], [-2.09, 6.657, -13.149], [-6.565, 6.358, -12.222], [0.778, 7.754, -12.206], [-1.066, 3.788, -12.077], [-4.332, 10.271, -12.105], [-3.842, 5.087, -11.858], [-2.07, 8.972, -11.749], [-6.194, 3.688, -11.486], [-4.624, 7.923, -11.171], [-4.005, 2.698, -11.015], [-0.274, 0.72, -11.004], [-2.416, 6.724, -10.561], [2.26, 5.705, -9.921], [-5.767, 5.757, -9.976], [-2.06, 1.828, -9.938], [-2.249, 10.138, -9.599], [-0.072, 6.021, -8.973], [0.098, 1.96, -8.549], [-3.851, 6.114, -8.502], [-0.048, 10.094, -8.408], [-4.131, 10.034, -8.162], [-0.019, 4.074, -7.287], [0.014, 7.924, -7.241], [-3.954, 4.084, -7.047], [-0.01, 0.103, -6.961], [-4.031, 7.963, -6.922], [-5.984, 4.036, -5.638], [1.917, 4.017, -5.67], [1.943, 8.033, -5.67], [-1.933, 4.028, -5.691], [-1.941, 8.004, -5.67], [-2.007, 10.037, -4.256], [-6.022, 6.022, -4.256], [2.007, 6.022, -4.256], [-2.007, 2.007, -4.256], [-2.007, 6.022, -4.256], [0.0, 10.037, -2.844], [-4.015, 6.022, -2.844], [-4.015, 10.037, -2.844], [0.0, 2.007, -2.844], [0.0, 6.022, -2.844], [-4.015, 4.015, -1.422], [-4.015, 8.029, -1.422], [0.0, 0.0, -1.422], [0.0, 4.015, -1.422], [0.0, 8.029, -1.422], [-6.022, 4.015, 0.0], [2.007, 4.015, 0.0], [2.007, 8.029, 0.0], [-2.007, 4.015, 0.0], [-2.007, 8.029, 0.0], [-2.007, 10.037, 1.411], [-6.022, 6.022, 1.411], [2.007, 6.022, 1.411], [-2.007, 2.007, 1.411], [-2.007, 6.022, 1.411], [0.0, 10.037, 2.822], [-4.015, 6.022, 2.822], [-4.015, 10.037, 2.822], [0.0, 2.007, 2.822], [0.0, 6.022, 2.822], [-4.015, 4.015, 4.245], [-4.015, 8.029, 4.245], [0.0, 0.0, 4.245], [0.0, 4.015, 4.245], [0.0, 8.029, 4.245], [-6.04, 3.995, 5.647], [1.994, 4.044, 5.657], [2.001, 8.033, 5.666], [-2.0, 4.006, 5.663], [-2.009, 8.017, 5.675], [-6.088, 6.023, 7.003], [-2.072, 10.03, 7.078], [-2.027, 2.007, 7.08], [-1.975, 5.999, 7.085], [1.976, 6.044, 7.096], [-4.073, 6.02, 8.334], [-0.049, 10.04, 8.443], [-0.006, 1.991, 8.499], [-4.075, 10.044, 8.536], [0.013, 5.975, 8.571], [-4.1, 4.074, 9.771], [-0.072, 8.051, 9.891], [-4.09, 7.937, 9.819], [-0.017, 0.017, 9.983], [0.077, 3.932, 10.017], [-2.133, 8.092, 11.223], [-2.095, 4.164, 11.148], [1.916, 8.388, 11.373], [-5.996, 4.099, 11.414], [-5.907, 7.763, 11.494], [2.498, 6.082, 12.227], [-2.313, 6.12, 12.646], [-3.135, 2.519, 12.565], [-5.341, 5.823, 12.969], [-3.246, 9.397, 13.131], [0.848, 7.364, 13.503], [-5.447, 3.039, 13.552], [-1.13, 8.514, 14.352], [-3.142, 4.429, 14.369], [-0.819, 5.787, 14.587], [-3.502, 7.185, 14.552], [0.016, 0.496, 14.629], [1.797, 4.352, 14.721], [-2.784, 1.745, 14.75], [-3.2, 9.653, 15.695], [-5.202, 5.381, 15.76], [0.898, 7.413, 15.941], [-1.198, 3.506, 15.924], [-4.775, 7.787, 17.274], [0.872, 2.459, 17.208], [2.887, 6.441, 17.314], [-6.852, 3.802, 17.243], [-1.496, 1.116, 17.267], [-4.23, 2.482, 17.306], [-2.148, 6.469, 17.342], [0.508, 5.13, 17.353], [-5.152, 5.441, 18.608], [-3.08, 9.467, 18.585], [-1.092, 3.389, 18.724], [0.893, 7.476, 18.706], [-0.15, 0.463, 20.084], [1.873, 4.44, 20.06], [-3.14, 4.465, 20.05], [-1.144, 8.459, 20.072], [-2.814, 1.782, 20.051], [-0.763, 5.76, 20.03], [-5.511, 3.134, 20.015], [-3.519, 7.156, 19.999], [-1.17, 3.428, 21.523], [0.918, 7.468, 21.436], [-5.192, 5.471, 21.407], [-3.211, 9.523, 21.371]]}}, {"contact_face": "(10-10)", "contact_strains_percent": [5.2, -3.6], "area_angstrom2": 96.7, "formula": "Al25As55Ga25La16Pt64", "electron_barrier_eV": 1.11, "hole_barrier_eV": 0.63, "interface_energy_J_per_m2": 0.46, "rough_electron_barriers_at_the_semiconductors_upper_and_lower_faces_from_the_field_in_its_middle_eV": [0.81, 1.41], "k_mesh": [4, 4, 1], "largest_force_eV_per_angstrom": 0.096, "relaxation_settled": true, "thickest_mixed_layer_angstrom": 2.3, "contact_atoms": 80, "contact_atoms_over_3.6_angstrom_from_the_semiconductors": 55, "structure_from_the_learned_potential": {"lattice_angstrom": [[4.015, 8.029, 0.0], [-8.029, 8.029, 0.0], [-3.952, -0.992, 40.803]], "species": ["Pt", "Pt", "Pt", "Pt", "Pt", "Pt", "Pt", "Pt", "Pt", "Pt", "Pt", "Pt", "Pt", "Pt", "Pt", "Pt", "As", "La", "La", "La", "La", "Pt", "Pt", "Pt", "As", "As", "As", "Pt", "As", "As", "As", "Al", "Al", "Al", "Al", "Al", "Al", "As", "As", "As", "As", "As", "As", "Ga", "Ga", "Ga", "Ga", "Ga", "Ga", "As", "As", "As", "As", "As", "As", "Al", "Al", "Al", "Al", "Al", "Al", "As", "As", "As", "As", "As", "As", "Ga", "Ga", "Ga", "Ga", "Ga", "Ga", "As", "As", "As", "As", "As", "As", "Al", "Al", "Al", "Al", "Al", "Al", "As", "As", "As", "As", "As", "As", "Ga", "Ga", "Ga", "Ga", "Ga", "Ga", "As", "As", "As", "As", "As", "As", "Al", "Al", "Al", "Al", "Al", "Al", "As", "As", "As", "As", "As", "As", "Ga", "Ga", "Ga", "Ga", "Ga", "Ga", "As", "As", "As", "As", "As", "As", "Pt", "Al", "Pt", "Pt", "Pt", "La", "La", "Ga", "La", "La", "Pt", "Pt", "Pt", "Pt", "Pt", "Pt", "Pt", "Pt", "Pt", "Pt", "Pt", "Pt", "Pt", "Pt", "Pt", "Pt", "La", "La", "La", "La", "Pt", "Pt", "Pt", "Pt", "Pt", "Pt", "Pt", "Pt", "Pt", "Pt", "Pt", "Pt", "Pt", "Pt", "Pt", "Pt", "Pt", "Pt", "Pt", "Pt", "La", "La", "La", "La", "Pt", "Pt", "Pt", "Pt"], "cartesian_positions_angstrom": [[-6.202, 10.936, -16.502], [-3.132, 4.896, -16.447], [-4.187, 14.945, -16.432], [-1.168, 8.949, -16.413], [-3.906, 12.404, -15.719], [-3.431, 7.394, -15.628], [1.127, 10.416, -15.609], [-5.886, 8.434, -15.57], [1.653, 5.373, -15.56], [-0.387, 1.383, -15.537], [-1.377, 11.482, -15.549], [-0.933, 6.47, -15.519], [-3.558, 9.902, -14.903], [-5.71, 5.951, -14.775], [-0.709, 3.898, -14.741], [1.425, 7.914, -14.695], [0.368, 5.808, -13.514], [-6.161, 10.594, -13.511], [-3.229, 5.114, -13.398], [-0.886, 9.352, -13.361], [-4.163, 14.904, -13.344], [-2.984, 12.018, -13.27], [-4.41, 7.928, -13.137], [-1.732, 1.982, -13.109], [-2.548, 7.851, -11.461], [1.563, 8.302, -11.402], [-6.113, 8.124, -11.385], [0.988, 4.273, -11.362], [-1.432, 11.979, -11.365], [-4.514, 12.277, -11.347], [-1.429, 3.716, -11.254], [2.15, 6.191, -10.146], [-6.11, 10.272, -10.022], [-2.048, 5.922, -9.998], [-2.095, 9.982, -9.986], [-5.95, 6.04, -9.968], [2.012, 9.969, -9.695], [0.056, 6.036, -8.663], [-4.086, 10.079, -8.564], [-3.971, 14.121, -8.538], [-3.99, 5.974, -8.486], [-0.098, 10.024, -8.476], [0.052, 1.965, -8.41], [-4.037, 12.078, -7.142], [-3.995, 8.053, -7.142], [0.003, 4.052, -7.129], [0.004, 8.0, -7.116], [-0.053, 12.027, -7.047], [-3.959, 16.041, -7.02], [-2.06, 12.05, -5.651], [-5.962, 8.02, -5.64], [2.001, 4.03, -5.678], [2.01, 8.018, -5.666], [-2.008, 4.02, -5.678], [-2.0, 8.024, -5.678], [-2.007, 10.037, -4.256], [-6.022, 6.022, -4.256], [-6.022, 10.037, -4.256], [2.007, 6.022, -4.256], [2.007, 10.037, -4.256], [-2.007, 6.022, -4.256], [0.0, 10.037, -2.844], [-4.015, 6.022, -2.844], [-4.015, 10.037, -2.844], [-4.015, 14.051, -2.844], [0.0, 2.007, -2.844], [0.0, 6.022, -2.844], [0.0, 12.044, -1.422], [-4.015, 8.029, -1.422], [-4.015, 12.044, -1.422], [0.0, 0.0, -1.422], [0.0, 4.015, -1.422], [0.0, 8.029, -1.422], [-2.007, 12.044, 0.0], [-6.022, 8.029, 0.0], [2.007, 4.015, 0.0], [2.007, 8.029, 0.0], [-2.007, 4.015, 0.0], [-2.007, 8.029, 0.0], [-2.007, 10.037, 1.411], [-6.022, 6.022, 1.411], [-6.022, 10.037, 1.411], [2.007, 6.022, 1.411], [2.007, 10.037, 1.411], [-2.007, 6.022, 1.411], [0.0, 10.037, 2.822], [-4.015, 6.022, 2.822], [-4.015, 10.037, 2.822], [-4.015, 14.051, 2.822], [0.0, 2.007, 2.822], [0.0, 6.022, 2.822], [0.0, 12.044, 4.245], [-4.015, 8.029, 4.245], [-4.015, 12.044, 4.245], [0.0, 0.0, 4.245], [0.0, 4.015, 4.245], [0.0, 8.029, 4.245], [-2.015, 12.077, 5.709], [-6.006, 7.98, 5.69], [2.027, 3.979, 5.656], [1.998, 8.022, 5.653], [-2.0, 4.045, 5.675], [-2.029, 8.038, 5.681], [2.006, 10.042, 7.029], [2.036, 5.996, 7.025], [-5.976, 9.997, 7.057], [-2.112, 10.05, 7.078], [-2.04, 6.047, 7.113], [-5.98, 6.025, 7.201], [-0.054, 10.11, 8.37], [0.033, 1.889, 8.405], [0.035, 5.982, 8.42], [-4.065, 14.066, 8.541], [-4.067, 10.03, 8.625], [-3.946, 6.07, 8.693], [0.313, 8.1, 9.642], [-0.09, 3.886, 9.759], [-0.162, 11.989, 9.982], [-4.26, 12.099, 10.001], [-7.843, 8.006, 10.006], [-4.026, 8.09, 10.219], [-2.046, 3.322, 11.254], [2.117, 8.715, 11.284], [1.672, 3.868, 11.439], [-2.241, 12.126, 11.451], [-0.982, 7.814, 11.626], [-5.981, 7.735, 11.669], [-2.626, 9.618, 11.743], [0.057, 5.639, 12.43], [-2.024, 13.852, 13.25], [1.017, 7.9, 13.313], [-1.458, 4.021, 13.461], [0.382, 1.421, 13.561], [-0.471, 10.821, 13.664], [-4.052, 9.93, 13.651], [-5.041, 13.419, 13.678], [-2.868, 6.727, 13.732], [0.001, 5.9, 14.897], [-5.223, 7.973, 14.919], [-2.973, 11.899, 15.045], [1.915, 9.926, 15.11], [-5.387, 10.543, 15.661], [-4.836, 5.428, 15.773], [2.205, 7.431, 15.795], [-0.332, 8.391, 15.795], [-2.876, 9.355, 15.824], [-3.296, 14.466, 15.832], [0.123, 3.457, 15.849], [-2.364, 4.386, 15.971], [0.442, 0.924, 16.61], [-0.65, 10.923, 16.666], [2.401, 4.944, 16.662], [-2.565, 6.898, 16.719], [-0.079, 5.935, 18.198], [1.911, 9.948, 18.211], [-3.118, 11.962, 18.201], [-5.108, 7.951, 18.148], [-3.707, 4.938, 18.199], [-1.546, 8.906, 18.198], [1.463, 2.897, 18.15], [3.424, 6.948, 18.17], [-2.619, 6.931, 19.726], [-0.613, 10.94, 19.737], [2.418, 4.925, 19.705], [0.431, 0.907, 19.691], [-2.355, 4.41, 20.467], [-0.343, 8.435, 20.55], [-5.355, 10.447, 20.515], [-3.346, 14.458, 20.506], [0.159, 3.421, 20.464], [2.174, 7.431, 20.517], [-2.85, 9.444, 20.515], [-4.861, 5.42, 20.546], [-0.091, 5.92, 21.305], [1.907, 9.94, 21.312], [-3.11, 11.955, 21.331], [-5.103, 7.937, 21.306], [2.417, 4.932, 22.858], [0.404, 0.912, 22.804], [-0.598, 10.953, 22.853], [-2.615, 6.936, 22.866], [-1.118, 3.937, 22.8], [0.912, 7.907, 22.867], [-4.107, 9.936, 22.858], [-2.079, 13.964, 22.86]]}, "structure_relaxed_in_r2scan": {"lattice_angstrom": [[4.015, 8.029, 0.0], [-8.029, 8.029, 0.0], [-3.944, -1.006, 40.838]], "species": ["Pt", "Pt", "Pt", "Pt", "Pt", "Pt", "Pt", "Pt", "Pt", "Pt", "Pt", "Pt", "Pt", "Pt", "Pt", "Pt", "As", "La", "La", "La", "La", "Pt", "Pt", "Pt", "As", "As", "As", "Pt", "As", "As", "As", "Al", "Al", "Al", "Al", "Al", "Al", "As", "As", "As", "As", "As", "As", "Ga", "Ga", "Ga", "Ga", "Ga", "Ga", "As", "As", "As", "As", "As", "As", "Al", "Al", "Al", "Al", "Al", "Al", "As", "As", "As", "As", "As", "As", "Ga", "Ga", "Ga", "Ga", "Ga", "Ga", "As", "As", "As", "As", "As", "As", "Al", "Al", "Al", "Al", "Al", "Al", "As", "As", "As", "As", "As", "As", "Ga", "Ga", "Ga", "Ga", "Ga", "Ga", "As", "As", "As", "As", "As", "As", "Al", "Al", "Al", "Al", "Al", "Al", "As", "As", "As", "As", "As", "As", "Ga", "Ga", "Ga", "Ga", "Ga", "Ga", "As", "As", "As", "As", "As", "As", "Pt", "Al", "Pt", "Pt", "Pt", "La", "La", "Ga", "La", "La", "Pt", "Pt", "Pt", "Pt", "Pt", "Pt", "Pt", "Pt", "Pt", "Pt", "Pt", "Pt", "Pt", "Pt", "Pt", "Pt", "La", "La", "La", "La", "Pt", "Pt", "Pt", "Pt", "Pt", "Pt", "Pt", "Pt", "Pt", "Pt", "Pt", "Pt", "Pt", "Pt", "Pt", "Pt", "Pt", "Pt", "Pt", "Pt", "La", "La", "La", "La", "Pt", "Pt", "Pt", "Pt"], "cartesian_positions_angstrom": [[-6.168, 10.929, -16.521], [-3.167, 4.918, -16.469], [-4.154, 14.95, -16.437], [-1.165, 8.964, -16.446], [-3.902, 12.408, -15.735], [-3.42, 7.402, -15.638], [1.132, 10.438, -15.632], [-5.872, 8.436, -15.592], [1.665, 5.382, -15.585], [-0.375, 1.394, -15.564], [-1.38, 11.477, -15.53], [-0.923, 6.49, -15.546], [-3.577, 9.912, -14.903], [-5.698, 5.956, -14.774], [-0.725, 3.895, -14.765], [1.446, 7.937, -14.756], [0.366, 5.808, -13.561], [-6.165, 10.637, -13.547], [-3.21, 5.113, -13.409], [-0.855, 9.311, -13.392], [-4.186, 14.888, -13.333], [-2.97, 12.028, -13.284], [-4.409, 7.933, -13.14], [-1.708, 1.981, -13.14], [-2.589, 7.895, -11.432], [1.576, 8.293, -11.383], [-6.111, 8.086, -11.368], [0.986, 4.202, -11.31], [-1.402, 11.977, -11.371], [-4.487, 12.262, -11.316], [-1.46, 3.729, -11.215], [2.158, 6.158, -10.152], [-6.101, 10.241, -10.006], [-2.06, 5.941, -9.979], [-2.088, 10.004, -9.966], [-5.969, 6.007, -9.945], [2.006, 9.959, -9.678], [0.052, 6.039, -8.664], [-4.084, 10.077, -8.547], [-3.991, 14.117, -8.52], [-4.001, 5.979, -8.476], [-0.1, 10.026, -8.453], [0.054, 1.948, -8.397], [-4.038, 12.077, -7.122], [-3.995, 8.052, -7.125], [-0.0, 4.045, -7.136], [0.004, 7.992, -7.106], [-0.051, 12.03, -7.036], [-3.957, 16.029, -7.001], [-2.058, 12.051, -5.648], [-5.96, 8.022, -5.633], [1.993, 4.029, -5.677], [2.009, 8.022, -5.66], [-2.006, 4.019, -5.679], [-2.001, 8.022, -5.673], [-2.007, 10.037, -4.256], [-6.022, 6.022, -4.256], [-6.022, 10.037, -4.256], [2.007, 6.022, -4.256], [2.007, 10.037, -4.256], [-2.007, 6.022, -4.256], [0.0, 10.037, -2.844], [-4.015, 6.022, -2.844], [-4.015, 10.037, -2.844], [-4.015, 14.051, -2.844], [0.0, 2.007, -2.844], [0.0, 6.022, -2.844], [0.0, 12.044, -1.422], [-4.015, 8.029, -1.422], [-4.015, 12.044, -1.422], [0.0, 0.0, -1.422], [0.0, 4.015, -1.422], [0.0, 8.029, -1.422], [-2.007, 12.044, 0.0], [-6.022, 8.029, 0.0], [2.007, 4.015, 0.0], [2.007, 8.029, 0.0], [-2.007, 4.015, 0.0], [-2.007, 8.029, 0.0], [-2.007, 10.037, 1.411], [-6.022, 6.022, 1.411], [-6.022, 10.037, 1.411], [2.007, 6.022, 1.411], [2.007, 10.037, 1.411], [-2.007, 6.022, 1.411], [0.0, 10.037, 2.822], [-4.015, 6.022, 2.822], [-4.015, 10.037, 2.822], [-4.015, 14.051, 2.822], [0.0, 2.007, 2.822], [0.0, 6.022, 2.822], [0.0, 12.044, 4.245], [-4.015, 8.029, 4.245], [-4.015, 12.044, 4.245], [0.0, 0.0, 4.245], [0.0, 4.015, 4.245], [0.0, 8.029, 4.245], [-2.016, 12.076, 5.697], [-6.008, 7.98, 5.681], [2.019, 3.989, 5.643], [1.993, 8.022, 5.648], [-2.004, 4.044, 5.671], [-2.031, 8.038, 5.673], [1.99, 10.041, 7.026], [2.016, 5.998, 7.024], [-5.978, 10.006, 7.038], [-2.123, 10.051, 7.072], [-2.039, 6.047, 7.104], [-5.993, 6.02, 7.195], [-0.073, 10.109, 8.372], [0.028, 1.894, 8.374], [0.018, 5.989, 8.431], [-4.078, 14.053, 8.523], [-4.076, 10.044, 8.607], [-3.957, 6.074, 8.677], [0.259, 8.103, 9.67], [-0.105, 3.878, 9.741], [-0.171, 11.991, 9.97], [-4.271, 12.1, 10.016], [-7.859, 8.008, 9.96], [-4.056, 8.085, 10.203], [-2.057, 3.305, 11.229], [2.116, 8.732, 11.249], [1.644, 3.879, 11.424], [-2.23, 12.144, 11.44], [-0.966, 7.926, 11.739], [-6.037, 7.728, 11.61], [-2.697, 9.654, 11.639], [0.059, 5.698, 12.406], [-2.034, 13.874, 13.236], [1.098, 7.917, 13.329], [-1.412, 4.011, 13.429], [0.411, 1.372, 13.577], [-0.453, 10.77, 13.692], [-4.029, 9.93, 13.632], [-5.095, 13.329, 13.742], [-2.865, 6.714, 13.745], [-0.012, 5.914, 14.863], [-5.228, 7.967, 14.9], [-2.944, 11.9, 15.039], [1.957, 9.937, 15.142], [-5.358, 10.533, 15.655], [-4.808, 5.438, 15.763], [2.225, 7.422, 15.804], [-0.295, 8.402, 15.794], [-2.854, 9.347, 15.788], [-3.278, 14.448, 15.843], [0.167, 3.464, 15.811], [-2.312, 4.394, 15.969], [0.45, 0.93, 16.614], [-0.646, 10.934, 16.679], [2.426, 4.929, 16.671], [-2.54, 6.906, 16.697], [-0.066, 5.93, 18.209], [1.925, 9.937, 18.237], [-3.098, 11.965, 18.226], [-5.087, 7.949, 18.153], [-3.688, 4.942, 18.183], [-1.55, 8.92, 18.184], [1.503, 2.874, 18.143], [3.419, 6.964, 18.166], [-2.591, 6.924, 19.708], [-0.605, 10.941, 19.722], [2.414, 4.932, 19.69], [0.456, 0.903, 19.696], [-2.352, 4.401, 20.467], [-0.34, 8.439, 20.556], [-5.347, 10.466, 20.532], [-3.342, 14.446, 20.513], [0.157, 3.419, 20.472], [2.178, 7.439, 20.519], [-2.853, 9.437, 20.516], [-4.852, 5.426, 20.54], [-0.092, 5.922, 21.314], [1.926, 9.938, 21.356], [-3.085, 11.947, 21.363], [-5.095, 7.94, 21.314], [2.422, 4.924, 22.862], [0.433, 0.905, 22.82], [-0.574, 10.953, 22.874], [-2.597, 6.939, 22.88], [-1.125, 3.96, 22.826], [0.931, 7.895, 22.881], [-4.124, 9.943, 22.882], [-2.053, 13.959, 22.877]]}}], "notes_on_the_results": {"notes": ["in cell 4 the two interfaces together are rich in the semiconductor's anions, as the search could choose among a face's endings and add atoms; a real contact with fewer to draw on could have another barrier", "in all of its cells the two crystals have mixed, so the interface isn't abrupt: the barrier there is that of the mixed layer found, and not of the contact's own crystal and face, and the interface energy includes the heat of that reaction, as far as this thin cell and short search let it go", "the search could add or remove atoms at the chemical potentials given, as if from a reservoir, and the interface energy includes what that gained; had the two crystals been their only source, with pure elements left over or the alloy's proportions shifted, the same cells would give 0.96 J/m², or less if those elements reacted in turn", "along (001) this ordered alloy is a stack of pure planes, and the search tried only three of each face's four endings, so which parent compound's layer meets the contact, and a surplus of up to a plane, may come from that limit or from only a slight preference"]}, "run_times": ["structure search with the learned potential PET-MAD, 4 runs (144 to 187 atoms): 817 to 1,074 s each on 16 vCPUs (AMD EPYC).", "r²SCAN relaxation in our DFT code, 3 runs (144 to 187 atoms): 187 to 623 s each on 16 vCPUs (AMD EPYC).", "r²SCAN single point in our DFT code (160 atoms): 1,310 s on 60 vCPUs (Intel Xeon).", "r²SCAN single point in our DFT code, 3 runs (144 to 187 atoms): 195 to 321 s each on 60 vCPUs (AMD EPYC, Intel Xeon).", "r²SCAN relaxation in our DFT code (185 atoms): 111 s on 60 vCPUs (AMD EPYC)."]}